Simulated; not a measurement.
{"formula": "Cs2Co(CO3)2", "space_group": "C2/m", "property": "magnetic ground state among collinear orders", "method": {"name": "r²SCAN+U+rVV10 (U = 2.3 eV on Co)", "program": "dft", "known_error": "On oxides and halides with a U in our tests, it told rightly whether a magnet has a net moment or is an antiferromagnet in 158 of 184, missed measured ordered moments by 0.3 μB on average, and gave an order to 10 of 11 that really have none. Its competing phases and elements may have used any of our builds. Put on one zero, their energies agreed within 0.13 meV per atom in nine of ten, but about one magnetic run in fifty ended in another state."}, "notes": ["The moments are spins alone, and a site's is that within a sphere whose radius is about 0.4 of its atom's shortest bond.", "In our tests on oxides, the gap in r²SCAN with a U missed measured ones by 0.5 eV on average, and was about as often too wide as too narrow."], "caution": "Some of these results are doubtful; see the notes after them.", "values": {"magnetic_order": "antiferromagnetic", "kind_of_order_is_decided_in_this_method": true, "net_moment_μB_per_formula_unit": 0.0, "site_moments_μB": {"Co": [2.64, -2.64]}, "list_of_orders": [{"order": "spins opposed in all of the Co–Co pairs at 5.21 Å, half at 5.37 Å and all at 7.27 Å", "energy_meV_per_magnetic_atom": -6.9}, {"order": "the ground state's order (spins opposed in all of the Co–Co pairs at 5.21 Å, half at 5.37 Å and none at 7.27 Å)", "energy_meV_per_magnetic_atom": -6.9}, {"order": "spins opposed in none of the Co–Co pairs at 5.21 Å, all at 5.37 Å and all at 7.27 Å", "energy_meV_per_magnetic_atom": -3.0}, {"order": "spins opposed in none of the Co–Co pairs at 5.21 Å, all at 5.37 Å and none at 7.27 Å", "energy_meV_per_magnetic_atom": -3.0}, {"order": "parallel spins", "energy_meV_per_magnetic_atom": 0}]}, "structure": {"cell": {"a": 9.379, "b": 5.212, "c": 7.267, "beta": 113.47}, "sites": [["Cs", "4i", 0.2062, 0, 0.6415], ["Co", "2a", 0, 0, 0], ["C", "4i", 0.4049, 0, 0.1711], ["O", "4i", 0.2643, 0, 0.1561], ["O", "8j", 0.0199, 0.2859, 0.812]], "relaxed_in": "r²SCAN+U+rVV10 (U = 2.3 eV on Co)", "starting_structure": "a calculated one from the Alexandria database"}, "ground_state": {"method": "r²SCAN+U+rVV10", "program": "dft", "energy_above_hull_meV_per_atom": 70}, "notes_on_the_results": {"notes": ["By their coarse meshes of k-points, the list's energies can be several meV off.", "Spins are opposed in all of the Co–Co pairs at 5.21 Å and in half at 5.37 Å. The spins form alternating (1 −1 0) layers, 4.5 Å apart.", "This is the lowest state found from 11 collinear starts. The list's distances and energies, per Co, are from rougher runs with fewer k-points, on the structure relaxed from parallel spins. With the full k-points, and relaxed only where that promised a gain, this state lies 6.9 meV per Co below parallel spins. Relaxing this order promised next to no gain, so its structure is the one to which the parallel start relaxed. The list leaves out further states, from 0.0 up.", "The electrons with a U may settle in several states, and this is the lowest that a search found in this cell. The orbitals with a U have less symmetry than the starting structure, and the atoms were free to follow."]}}